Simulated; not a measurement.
{"fragment": "CH", "formula": "CH", "covered_by": "B*, 24 in the cell, or 23.3 a nm²", "face": "Ir(111)", "about": "Part of a network of reactions for the thermal atomic layer deposition of Ir on itself. The slab was cut from the crystal at rev-vdW-DF2's lattice (a = 3.859 Å), and is 11.1 Å thick, with its lowest 67% of atoms held. In rev-vdW-DF2's tests of this slab with Cl, CO and an adatom, a finer k-mesh than the energies' moved an energy of adsorption by up to 0.02 eV (1.0%), a wider cell (where the site was the same) by 0.05 eV (2.3%), and more held layers by 0.06 eV (2.9%), where the percentages are of those energies' mean size.", "method": "Plane-wave PAW DFT in our DFT code. rev-vdW-DF2 made the structures and vibrations, from starts that learned potentials proposed, and r²SCAN+rVV10, optB88-vdW and RPBE are single points on those structures. optB88-vdW is close kin to rev-vdW-DF2, so their agreement shows little. RPBE has no dispersion, so it binds large fragments too weakly, to the slab and to each other. A star marks what is adsorbed. Energies are electronic, with no zero-point energy unless they say so. PET-MAD ran with D3 dispersion. The slab is Ir96, with its lowest 64 atoms held, in a cell of 1.03 nm² by 27.5 Å, with a dipole correction. Its k-mesh is 2×2 shifted for structures and 3×3 shifted for energies, which are extrapolated from a Gaussian smearing of 0.2 eV. Each energy had a search for lower electronic states. rev-vdW-DF2's also tested for a magnet, and the other methods have spin only where it found one. In a bond or a structure the slab's atoms are marked (s) and the layer's (l), and z is from the slab's highest atom under the layer alone. Atoms count as bonded within 1.22 times the sum of their covalent radii plus 0.1 Å, and hollows of different stacking aren't told apart. Wavenumbers are with the slab held still, so by the reduced mass the stretch of a bond to one of its atoms is too low, by up to about half where that atom is much the lighter. The layer is held still too, so the stretch of a heavy atom's bond to one of its light atoms can be several times too low. The layer serves as the surface. Its atoms stay near their places in the lowest arrangement found in which all touch the slab, and none of the slab's moves by over about 1.8 Å. Each energy is taken against that layer alone. Whatever the equation names is added to the whole layer. Whether such a layer would form, or last at a process's temperature, isn't tested here.", "the_layer_alone_in_rev-vdW-DF2": {"copies_by_their_bonds": {"B to 3 Ir": 10, "B to 2 Ir": 8, "B to 1 Ir": 5, "no bond to the slab": 1}, "contacts_of_bonding_length_between_copies": {"B–B": 40}}, "known_errors": ["Against 9 binding energies of H, O and small molecules on Ru, Rh and Ir, derived from measurements, the mean absolute error was 0.33 eV (29% of the mean size) in rev-vdW-DF2, 0.49 (43%) in r²SCAN+rVV10, 0.33 (29%) in optB88-vdW and 0.29 (25%) in RPBE. In rev-vdW-DF2, all of them were too strong. RPBE's error is mostly that of NH₃ and two alkanes, which it binds too weakly or not at all. In rev-vdW-DF2, 7 differences between them of over 0.2 eV (0.61 on average) were 25% off, and 100% had the right sign. So rev-vdW-DF2 missed our pass mark (0.2 eV and 25%, with differences under 50% off and 85% right in sign). Trends between faces are barely tested. No measured case had a halogen, a precursor or a large ligand, or was on Mo or a compound.", "That check is of clean faces. Among spectators only two values were checked, water's binding among O on Ru and CO's barrier to burning among O on Rh (with 0.44 of a layer, against the measured 0.5), and the mean absolute error was 0.18 eV (20% of the mean size) in rev-vdW-DF2, 0.33 (37%) in r²SCAN+rVV10, 0.18 (21%) in optB88-vdW and 0.27 (30%) in RPBE. These are too few for a pass.", "A lower arrangement may exist. A fragment that is no step's reactant has seldom had such a start.", "Of 161 random states and tops on covered faces, a search twice as long from another seed found one lower by over 0.1 eV for 29 (18%), by 1.12 eV at most, and only a higher one for 25. It found one for 1 of the 2 that had none.", "In 14 random cases with no spin in the narrower cells, VASP's r²SCAN+rVV10 gave the saddles' heights over their two ends within 0.008 eV of this program's on average (1.0% of their mean size), and 0.04 eV at worst."], "search": "The learned potential PET-MAD relaxed 32 starts, and then 16 changes to the lowest. Another learned potential relaxed the lowest again, with more starts. DFT relaxed 3 of the proposed structures.", "reaction": "CH4(g) → CH* + 1.5 H2(g)", "its_energy_eV": {"covered": {"rev-vdW-DF2": -0.37, "r²SCAN+rVV10": -0.27, "optB88-vdW": -0.44, "RPBE": 0.15, "range": "0.59 eV, 192% of their mean size (0.17 eV without RPBE)", "signs": "differ, but only by RPBE's"}, "clean": {"rev-vdW-DF2": 0.41, "r²SCAN+rVV10": 0.41, "optB88-vdW": 0.49, "RPBE": 0.82}}, "rise_from_the_clean_face_eV": {"rev-vdW-DF2": -0.78, "r²SCAN+rVV10": -0.68, "optB88-vdW": -0.93, "RPBE": -0.67, "range": "0.26 eV, 34% of their mean size (0.25 eV without RPBE)", "signs": "agree"}, "in_rev-vdW-DF2": {"bonded": "C to 3 B", "bonded_on_the_clean_face": "C to 3 Ir", "bonds_to_the_slab_Å": {"C1–B(l)": [1.55, 1.58, 1.59]}, "own_bonds_Å": {"C1–H2": 1.09}, "bader_charge_e": -1.77, "bader_charges_e": {"C1": -1.82, "H2": 0.05}, "work_function_eV": {"the_layer_alone": 5.18, "with_it": 5.06}, "structure_Å": "C1 0.00 0.00 2.48; H2 0.00 0.07 3.58; B(l) 0.08 -1.33 1.69; B(l) 1.11 0.62 1.53; B(l) -1.17 0.58 1.60"}, "doubts": ["Some of these results are doubtful; see the notes after them."], "notes_on_the_results": {"doubts": ["CH* moves distant atoms of the slab or the layer by up to 0.63 Å, so its energy may include a change of the face itself."]}, "run_times": ["a search for a fragment's layers with the learned potential PET-MAD (120 atoms): 2,383 s on 16 vCPUs (AMD EPYC).", "anneals by molecular dynamics, and relaxations with a learned potential, and not DFT (120 atoms): 101 s on one shared H100.", "relaxations with a learned potential, and not DFT, 2 runs (120 to 122 atoms): 3 to 8 s each on one shared H100.", "rev-vdW-DF2 relaxation of a slab in our DFT code, 8 runs (120 to 122 atoms): 115 to 277 s each on 16 vCPUs (AMD EPYC, Intel Xeon).", "rev-vdW-DF2 single point on a slab in our DFT code, with a search for lower electronic states, 5 runs (120 to 122 atoms): 54 to 1,598 s each on 16 vCPUs (AMD EPYC, Intel Xeon).", "a search for a fragment's poses with the learned potential PET-MAD (122 atoms): 449 s on 16 vCPUs (Intel Xeon).", "r²SCAN+rVV10 single point on a slab in our DFT code, with a search for lower electronic states, 3 runs (120 to 122 atoms): 259 to 281 s each on 16 vCPUs (AMD EPYC).", "optB88-vdW single point on a slab in our DFT code, with a search for lower electronic states, 3 runs (120 to 122 atoms): 72 to 330 s each on 16 vCPUs (AMD EPYC, Intel Xeon).", "RPBE single point on a slab in our DFT code, with a search for lower electronic states, 3 runs (120 to 122 atoms): 62 to 117 s each on 16 vCPUs (AMD EPYC, Intel Xeon).", "rev-vdW-DF2 force constants of an adsorbate by finite differences in our DFT code (122 atoms): 384 s on 16 vCPUs (AMD EPYC)."]}